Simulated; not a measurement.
{"formula": "Cs2AgBiBr6", "space_group": "Fm-3m", "property": "lattice thermal conductivity", "of": {"temperature_K": 300}, "method": {"name": "harmonic phonons by finite displacements in r²SCAN+rVV10", "program": "Our DFT code for the forces and phonopy 4.13 for the interpolation, with our own scripts for the force constants and sums", "known_error": "In our tests of r²SCAN, 11 of 136 crystals with a measured structure had an imaginary mode, and in 7 crystals whose lowest mode was at 20i to 73i cm⁻¹, VASP's lay within 9 cm⁻¹ of it."}, "notes": ["The vibrations are calculated without spin–orbit coupling, which can shift them with such heavy atoms.", "The remaining notes are on the crystal's structure and ground state.", "r²SCAN+rVV10 puts Cu's and Ag's filled d levels too high, so such a compound's gap is typically 1 to 2 eV too narrow, and can close.", "With spin–orbit coupling a gap in r²SCAN+rVV10 is usually too narrow, so it needn't be nearer the real one than the gap without."], "caution": "Some of these results are doubtful; see the notes after them.", "structure": {"cell": {"a": 11.236}, "sites": [["Cs", "8c", 0.25, 0.25, 0.25], ["Ag", "4a", 0, 0, 0], ["Bi", "4b", 0.5, 0.5, 0.5], ["Br", "24e", 0.2472, 0, 0]], "relaxed_in": "r²SCAN+rVV10", "starting_structure": "a calculated one from the Materials Project"}, "values": {"conductivity_W_per_m_K": null}, "measured": ["The measured thermal conductivity of the lattice is about 0.36 W/(m K), by frequency-domain thermoreflectance (Li et al., Nano Letters, 2025).", "Defects scatter too, so a real sample's value tends to lie below a perfect crystal's."], "ground_state": {"method": "r²SCAN+rVV10", "program": "our DFT code", "energy_above_hull_meV_per_atom": 0, "magnetic_order": "none"}, "notes_on_the_results": {"notes": ["No conductivity was calculated, since the Boltzmann equation needs every phonon to be real.", "There are imaginary modes at 3 of the 6 wavevectors that were calculated. The lowest calculated mode is 15i cm⁻¹ at Γ. It has 100% of its kinetic energy on Br. Br moves furthest. So the crystal would probably distort at 0 K, unless zero-point motion prevents it. Heat can make such a structure stable, which harmonic phonons can't show."]}, "run_times": {"this_property": ["Our DFT code, r²SCAN+rVV10 single point (10 atoms, 4×4×4 k-mesh): 12 s on 4 vCPUs (AMD EPYC).", "Our DFT code, r²SCAN+rVV10 single point, 24 runs: from 10 s (10 atoms, 4×4×4 k-mesh) to 65 s (40 atoms, 16 k-points) on 16 vCPUs (AMD EPYC), summing to 13 min.", "Our DFT code, r²SCAN DFPT permittivity and Born charges with their ground state (10 atoms, 4×4×4 k-mesh, further k-points of its own for the field's response): 14 s on 16 vCPUs (AMD EPYC).", "phonopy, phonon spectrum and thermal properties from given force constants (10 atoms): 2 s on 4 vCPUs (AMD EPYC).", "phonopy, phonon density of states from given force constants (10 atoms): 3 s on 4 vCPUs (AMD EPYC).", "Together these used 3.6 vCPU-hours."]}}